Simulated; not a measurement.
{"formula": "Sc4Pd3Sn", "space_group": "R-3m", "property": "plasma frequency and Fermi velocity", "method": {"name": "r²SCAN", "program": "The DFT code and BoltzTraP2 26.3.1", "known_error": "In our tests on 28 metals, its plasma frequencies missed the measured ones by 13% in the median and were mostly too high, most of all in the magnets Fe and FeSn, at 1.7 and 2.6 times the measured."}, "notes": ["BoltzTraP2 interpolated the bands from 1030 irreducible k-points. The sums over the Fermi surface are at 300 K, without spin–orbit coupling. The plasma frequency is Drude's, unscreened. All electrons are taken to have one mean free path λ, which isn't calculated. Correlations that make electrons heavier are left out."], "values": {"plasma_frequency_eV": 4.21, "rms_fermi_velocity_1e5_m_per_s": 4.47, "resistivity_times_mean_free_path_1e-16_ohm_m2": 12.9, "lowest_plasma_frequency_eV": 3.68, "highest_plasma_frequency_eV": 4.46, "resistivity_times_mean_free_path_along_best_axis_1e-16_ohm_m2": 11.6, "resistivity_times_mean_free_path_along_worst_axis_1e-16_ohm_m2": 16.5}, "structure": {"cell": {"a": 4.753, "c": 23.303}, "sites": [["Sc", "6c", 0, 0, 0.1176], ["Sc", "6c", 0, 0, 0.3695], ["Pd", "3a", 0, 0, 0], ["Pd", "6c", 0, 0, 0.2435], ["Sn", "3b", 0, 0, 0.5]], "relaxed_in": "r²SCAN", "starting_structure": "a calculated one from the Alexandria database"}, "ground_state": {"method": "r²SCAN", "program": "dft", "energy_above_hull_meV_per_atom": 38, "magnetic_order": "none"}, "notes_on_the_results": {"notes": ["The plasma frequency is 4.46 eV in the ab plane and 3.68 along c, with a root mean square of 4.21. On their own k-mesh, these sums have 0.65 states per eV and atom at the Fermi level.", "The resistivity times λ is 11.6 × 10⁻¹⁶ Ω m² in the ab plane and 16.5 along c, with a harmonic mean of 12.9."]}, "run_times": {"this_property": ["r²SCAN single point with band energies, 2 runs (8 atoms, 256 k-points): 16 s (bands at 58 k-points) and 23 s (bands at 144 k-points) on 4 vCPUs (AMD EPYC).", "r²SCAN single point with band energies, 5 runs (8 atoms, 256 k-points): from 9 s (bands at 396 k-points) to 23 s (bands at 1,030 k-points) on 16 vCPUs (AMD EPYC), summing to 67 s.", "BoltzTraP2, band interpolation and Boltzmann transport, 4 runs (8 atoms, 5 bands): from 4 s (58 irreducible k-points) to 8 s (1,030 irreducible k-points) on 4 vCPUs (AMD EPYC), summing to 22 s.", "Together these used 22 vCPU-minutes."]}}